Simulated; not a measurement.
{"formula": "Sc2O3", "space_group": "Ia-3", "property": "core-level binding energy in X-ray photoemission", "of": {"line": "Sc 2p3/2"}, "method": {"name": "HSE06 without the valence electrons' spin–orbit coupling, with a core electron taken out of one atom in a supercell of 40 atoms, and the valence electrons relaxed (ΔSCF)", "program": "our DFT code", "known_error": "In our tests without moments, this calculation in HSE06 missed 25 measured lines of B to Ti by 0.45 eV on average, mostly on the low side."}, "notes": ["The hole leaves the supercell charged. Our DFT code adds 0.63 eV for its periodic images, with the electrons' permittivity of 4.3 that it gives in r²SCAN.", "Counted from the valence band's top, an energy tells as much of that top as of the atom's charge, and a spectrum that is counted from the Fermi level would lie higher.", "The sites of Sc are numbered as the structure lists them, and a value without a site is the mean over its atoms.", "The energies are the calculation's own, with no measured line to set their scale. In the supercell, our DFT code's search for a lower state of the electrons was off. Satellites, vibrations and surfaces are left out.", "The remaining notes are on the crystal's structure and ground state.", "The gap in r²SCAN is typically 20 to 30% too narrow, by our tests."], "caution": "The crystal's structure or ground state is in some doubt; see the notes after the results.", "values": {"binding_energy_from_the_valence_band_top_eV": 397.65, "binding_energy_from_the_valence_band_top_by_site_eV": {"Sc1": 397.73, "Sc2": 397.62}, "counted_from": "the valence band's top"}, "structure": {"cell": {"a": 9.836}, "sites": [["Sc", "8a", 0, 0, 0], ["Sc", "24d", 0.2859, 0, 0.25], ["O", "48e", 0.0955, 0.1415, 0.6312]], "relaxed_in": "r²SCAN", "starting_structure": "a measured one from the Crystallography Open Database"}, "ground_state": {"method": "r²SCAN", "program": "our DFT code", "energy_above_hull_meV_per_atom": 0, "magnetic_order": "none"}, "notes_on_the_results": {"notes": ["The same calculation in plain r²SCAN gives a mean of 400.65 eV. Part of that difference is the core's own, and alike in all of the element's crystals.", "The remaining notes are on the crystal's structure and ground state.", "Only estimates put some other structures of this formula higher, so one may still be lower. They rest partly on a stored DFT result in ABINIT's r²SCAN, shifted by a fit to the scale of our DFT code's r²SCAN, and partly on a structure that a learned potential relaxed, and DFT didn't."]}, "run_times": {"this_property": ["Our DFT code, HSE06 single point (40 atoms, 2×2×2 k-mesh): 16 s on 16 vCPUs (AMD EPYC).", "Our DFT code, r²SCAN DFPT permittivity and Born charges with their ground state (40 atoms, 3×3×3 k-mesh, 3×3×3 k-mesh for the density and further k-points of its own for the field's response): 25 s on 16 vCPUs (AMD EPYC).", "pydefect, image-charge correction: 1 s on 4 vCPUs (AMD EPYC).", "Our DFT code, HSE06 ΔSCF core-level binding energy from a ground state and a spin-polarised core-hole run, 2 runs (40 atoms, 2×2×2 k-mesh): 3.7 to 6.0 min each on 16 vCPUs (AMD EPYC).", "Our DFT code, r²SCAN single point (40 atoms, 2×2×2 k-mesh): 10 s on 4 vCPUs (AMD EPYC).", "Our DFT code, r²SCAN ΔSCF core-level binding energy from a ground state and a spin-polarised core-hole run, 2 runs (40 atoms, 2×2×2 k-mesh): 17 to 23 s each on 16 vCPUs (AMD EPYC).", "Together these used 3.0 vCPU-hours."]}}